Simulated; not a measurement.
{"material": "Pd(001) on SnO₂(100) (rutile structure)", "family": "metal films on oxides and halides", "design": {"metal": "Pd(001)", "substrate": "SnO2(100)"}, "interface": "Pd(001) on SnO₂(100) (rutile structure)", "metal_structure": "fcc", "model": "A clean film on a clean face, at 0 K. It is strained to a common cell with at least six of its atoms to a layer, and never to a smaller one or a multiple of that, even where the two lattices match, so it usually meets the face at many different sites. The work of adhesion is the work to part them, or twice the metal's surface energy if that is less. The contact angle follows from it by the Young–Dupré equation.", "method": "r²SCAN+rVV10 with PAW at 450 eV, in the DFT code. The learned potential PET-MAD searched for the face's reconstruction and the film's placing, and DFT relaxed the lowest that it found, with the ceramic's lower half held and the film's outer layers rigid. There is no dipole correction. Each material's crystal and surface energy, and an insulator's band edges, were calculated once beforehand, and aren't among this design's timed runs.", "check_against_measurements": {"summary": "The work of adhesion was compared with published wetting, mostly read at second hand (Harding 1970, Ogino 1973, Li 1992, Gladkikh 2015, and others). Nearly all is of liquid drops, whose works were divided by 0.78, the median ratio of the liquids' measured tensions to the calculated surface energies. On 46 pairs, changes were 0.73 J/m² off, against 0.84 for predicting none, but changes of substrate alone were no better than predicting none, and Fe, Co and Ni on silica came out about 1 J/m² too low. So the least change is supported only for a change of metal. A single contact angle, fitted to all pairs, does better, at 0.60. Pairs that reacted in the laboratory were left out, though some are allowed here, such as Ti on MgO. The angle was not scored, and the height and the barrier are unchecked. Three pairs that were found later, on Y₂O₃ and BaTiO₃, were missed by 0.4 to 0.6 J/m², and leave those figures nearly as they are. Only 16 of the listed crystals were compared, so the rest are unchecked, as are films of Sb, Bi and compounds.", "properties": {"work of adhesion": {"bar": "missed, with an error in a change of 0.73 J/m² where at most 0.45 was allowed, and 73% of signs right where 80% were needed", "least_change_taken_as_resolved": "0.8 J/m²"}}, "failed": {"a work of adhesion's change between two substrates": "an error in a change of 0.68 J/m², against a bar of 0.45 and 0.60 for predicting no change"}}, "warnings": ["A barrier below about 1 eV may be no barrier at all, since r²SCAN's Fermi level stops near its own conduction edge, which lies up to 0.8 eV below HSE06's."], "work_of_adhesion_J_per_m2": 1.44, "work_to_part_J_per_m2": 1.44, "work_to_part_before_sides_relax_J_per_m2": 2.12, "work_to_part_by_PET_MAD_J_per_m2": 0.9, "given_back_as_sides_relax_J_per_m2": {"film": 0.09, "ceramic": 0.59}, "contact_angle_degrees": 108, "metal_surface_energy_J_per_m2": 2.1, "ceramic_surface_energy_mean_of_both_faces_J_per_m2": 1.69, "first_layer_above_highest_ceramic_atom_angstrom": 1.63, "first_layer_to_nearest_ceramic_atom": {"Pd–O": {"least_angstrom": 2.05, "mean_angstrom": 2.37, "film_atoms": 14, "film_atoms_near_the_least": 11, "near_means_within_angstrom": 0.35}, "Pd–Sn": {"least_angstrom": 2.64, "mean_angstrom": 2.95, "film_atoms": 14, "film_atoms_near_the_least": 10, "near_means_within_angstrom": 0.35}}, "in_the_top_angstrom_of_a_cell_of_the_bare_face": "1 O", "area_angstrom2": 106.2, "film_principal_strains": [0.0233, -0.0208], "angle_as_laid_between_film_shortest_in_plane_bond_and_face_shortest_repeat_degrees": 7.1, "k_mesh": [3, 2, 1], "electron_barrier_with_HSE06_edges_eV": 0.09, "ceramic_HSE06_gap_on_its_mesh_eV": 2.92, "barrier_range_over_the_middle_atoms_eV": 0.24, "barrier_definition": "The bulk's HSE06 conduction edge, lined up on the electrostatic potential at the slab's middle atoms, less the slab's r²SCAN+rVV10 Fermi level. The range is the span of those atoms' line-ups. That span is between single sites of a thin, relaxed slab, and isn't the mean's error. In 173 test designs the innermost atoms alone moved the mean by at most about 0.25 eV.", "bulk_HSE06_and_r2SCAN_edges_seconds_on_16_CPUs": 33, "structure_relaxed_by_PET_MAD": {"cell_angstrom": [[-4.746, -6.395, 0.0], [9.492, -9.592, 0.0], [0.0, 0.0, 27.662]], "elements": ["O", "O", "O", "O", "O", "O", "O", "Sn", "Sn", "Sn", "Sn", "Sn", "Sn", "Sn", "O", "O", "O", "O", "O", "O", "O", "O", "O", "O", "O", "O", "O", "O", "Sn", "Sn", "Sn", "Sn", "Sn", "Sn", "Sn", "O", "O", "O", "O", "O", "O", "O", "O", "O", "O", "O", "O", "O", "O", "Sn", "Sn", "Sn", "Sn", "Sn", "Sn", "Sn", "O", "O", "O", "O", "O", "O", "O", "O", "O", "O", "O", "O", "O", "O", "Sn", "Sn", "Sn", "Sn", "Sn", "Sn", "Sn", "O", "O", "O", "O", "O", "O", "O", "Pd", "Pd", "Pd", "Pd", "Pd", "Pd", "Pd", "Pd", "Pd", "Pd", "Pd", "Pd", "Pd", "Pd", "Pd", "Pd", "Pd", "Pd", "Pd", "Pd", "Pd", "Pd", "Pd", "Pd", "Pd", "Pd", "Pd", "Pd", "Pd", "Pd", "Pd", "Pd", "Pd", "Pd", "Pd", "Pd", "Pd", "Pd", "Pd", "Pd", "Pd", "Pd", "Pd", "Pd", "Pd", "Pd", "Pd", "Pd", "Pd", "Pd", "Pd", "Pd", "Pd", "Pd", "Pd", "Pd"], "positions_angstrom": [[0.672, -11.191, 5.5], [0.672, -7.993, 5.5], [0.672, -1.598, 5.5], [0.672, -4.796, 5.5], [5.417, -14.388, 5.5], [5.417, -11.191, 5.5], [5.417, -7.993, 5.5], [4.809, -12.789, 6.531], [4.809, -9.592, 6.531], [0.063, -9.592, 6.531], [4.809, -6.394, 6.531], [0.063, -6.394, 6.531], [0.063, -3.197, 6.531], [-4.683, -6.394, 6.531], [3.701, -11.191, 7.392], [3.701, -7.993, 7.392], [-1.045, -7.993, 7.392], [3.701, -4.796, 7.392], [-1.045, -4.796, 7.392], [-1.045, -1.598, 7.392], [3.701, -14.388, 7.392], [6.149, -6.395, 8.046], [1.403, -9.592, 8.046], [1.403, -3.197, 8.046], [1.403, -6.395, 8.046], [-3.343, -6.395, 8.046], [6.149, -12.79, 8.046], [6.149, -9.592, 8.046], [2.372, -11.191, 8.936], [2.372, -7.994, 8.936], [-2.374, -7.994, 8.936], [2.372, -4.796, 8.936], [-2.374, -4.796, 8.936], [7.118, -11.191, 8.936], [7.118, -7.994, 8.936], [3.295, -12.79, 9.857], [3.295, -9.592, 9.857], [-1.451, -9.592, 9.857], [3.295, -6.395, 9.857], [-1.451, -6.395, 9.857], [-1.451, -3.197, 9.857], [8.041, -9.592, 9.857], [0.969, -11.172, 10.469], [0.964, -7.986, 10.481], [0.936, -1.611, 10.459], [0.953, -4.8, 10.48], [5.686, -14.407, 10.441], [5.696, -11.196, 10.434], [5.711, -7.978, 10.451], [4.745, -12.806, 11.308], [4.755, -9.589, 11.295], [-0.011, -9.581, 11.331], [4.75, -6.379, 11.313], [-0.041, -6.395, 11.344], [-0.048, -3.202, 11.346], [9.459, -9.609, 11.334], [3.791, -11.182, 12.179], [3.786, -7.976, 12.18], [-0.99, -8.019, 12.226], [3.778, -4.789, 12.209], [-1.008, -4.809, 12.217], [-1.006, -1.6, 12.249], [3.761, -14.389, 12.209], [6.092, -6.363, 12.924], [1.363, -9.589, 12.958], [1.353, -3.196, 12.891], [1.357, -6.409, 12.921], [-3.391, -6.401, 12.872], [6.107, -12.808, 12.859], [6.109, -9.591, 12.863], [2.478, -11.17, 13.703], [2.452, -7.979, 13.698], [-2.388, -7.984, 13.74], [2.376, -4.788, 13.678], [-2.389, -4.816, 13.754], [7.078, -11.216, 13.769], [7.124, -7.994, 13.706], [3.464, -12.804, 14.538], [3.559, -9.516, 14.536], [3.334, -3.218, 14.622], [3.404, -6.34, 14.599], [-1.242, -6.422, 14.451], [-1.282, -3.239, 14.503], [8.122, -9.605, 14.606], [9.979, -24.767, 16.062], [10.342, -27.473, 16.131], [6.768, -22.345, 16.306], [7.114, -25.036, 16.295], [7.444, -27.791, 16.314], [12.625, -24.194, 16.406], [3.57, -17.361, 16.413], [3.856, -20.119, 16.347], [4.169, -22.929, 16.312], [4.562, -25.726, 16.307], [9.613, -22.07, 16.221], [1.148, -20.63, 16.201], [1.454, -23.357, 16.253], [6.475, -19.664, 16.246], [11.067, -23.09, 18.253], [11.398, -25.821, 18.243], [8.051, -20.835, 18.259], [8.402, -23.57, 18.239], [8.738, -26.283, 18.216], [9.073, -29.001, 18.234], [4.692, -15.758, 18.292], [5.02, -18.517, 18.295], [5.33, -21.246, 18.252], [5.666, -23.998, 18.24], [6.01, -26.749, 18.252], [2.264, -18.968, 18.253], [2.626, -21.721, 18.257], [2.97, -24.487, 18.263], [9.908, -24.687, 20.216], [10.248, -27.428, 20.216], [6.858, -22.403, 20.216], [7.196, -25.144, 20.216], [7.536, -27.885, 20.216], [12.62, -24.23, 20.216], [3.468, -17.379, 20.216], [3.806, -20.119, 20.216], [4.146, -22.86, 20.216], [4.484, -25.601, 20.216], [9.57, -21.947, 20.216], [1.095, -20.576, 20.216], [1.434, -23.317, 20.216], [6.518, -19.663, 20.216], [11.095, -23.088, 22.162], [11.434, -25.829, 22.162], [8.044, -20.805, 22.162], [8.383, -23.545, 22.162], [8.722, -26.286, 22.162], [9.061, -29.027, 22.162], [4.654, -15.78, 22.162], [4.993, -18.521, 22.162], [5.332, -21.261, 22.162], [5.671, -24.002, 22.162], [6.01, -26.743, 22.162], [2.281, -18.978, 22.162], [2.62, -21.718, 22.162], [2.959, -24.459, 22.162]]}, "structure_relaxed_by_DFT": {"cell_angstrom": [[-4.746, -6.395, 0.0], [9.492, -9.592, 0.0], [0.0, 0.0, 27.662]], "elements": ["O", "O", "O", "O", "O", "O", "O", "Sn", "Sn", "Sn", "Sn", "Sn", "Sn", "Sn", "O", "O", "O", "O", "O", "O", "O", "O", "O", "O", "O", "O", "O", "O", "Sn", "Sn", "Sn", "Sn", "Sn", "Sn", "Sn", "O", "O", "O", "O", "O", "O", "O", "O", "O", "O", "O", "O", "O", "O", "Sn", "Sn", "Sn", "Sn", "Sn", "Sn", "Sn", "O", "O", "O", "O", "O", "O", "O", "O", "O", "O", "O", "O", "O", "O", "Sn", "Sn", "Sn", "Sn", "Sn", "Sn", "Sn", "O", "O", "O", "O", "O", "O", "O", "Pd", "Pd", "Pd", "Pd", "Pd", "Pd", "Pd", "Pd", "Pd", "Pd", "Pd", "Pd", "Pd", "Pd", "Pd", "Pd", "Pd", "Pd", "Pd", "Pd", "Pd", "Pd", "Pd", "Pd", "Pd", "Pd", "Pd", "Pd", "Pd", "Pd", "Pd", "Pd", "Pd", "Pd", "Pd", "Pd", "Pd", "Pd", "Pd", "Pd", "Pd", "Pd", "Pd", "Pd", "Pd", "Pd", "Pd", "Pd", "Pd", "Pd", "Pd", "Pd", "Pd", "Pd", "Pd", "Pd"], "positions_angstrom": [[0.672, -11.191, 5.5], [0.672, -7.993, 5.5], [0.672, -1.598, 5.5], [0.672, -4.796, 5.5], [5.417, -14.388, 5.5], [5.417, -11.191, 5.5], [5.417, -7.993, 5.5], [4.809, -12.789, 6.531], [4.809, -9.592, 6.531], [0.063, -9.592, 6.531], [4.809, -6.394, 6.531], [0.063, -6.394, 6.531], [0.063, -3.197, 6.531], [-4.683, -6.394, 6.531], [3.701, -11.191, 7.392], [3.701, -7.993, 7.392], [-1.045, -7.993, 7.392], [3.701, -4.796, 7.392], [-1.045, -4.796, 7.392], [-1.045, -1.598, 7.392], [3.701, -14.388, 7.392], [6.149, -6.395, 8.046], [1.403, -9.592, 8.046], [1.403, -3.197, 8.046], [1.403, -6.395, 8.046], [-3.343, -6.395, 8.046], [6.149, -12.79, 8.046], [6.149, -9.592, 8.046], [2.372, -11.191, 8.936], [2.372, -7.994, 8.936], [-2.374, -7.994, 8.936], [2.372, -4.796, 8.936], [-2.374, -4.796, 8.936], [7.118, -11.191, 8.936], [7.118, -7.994, 8.936], [3.295, -12.79, 9.857], [3.295, -9.592, 9.857], [-1.451, -9.592, 9.857], [3.295, -6.395, 9.857], [-1.451, -6.395, 9.857], [-1.451, -3.197, 9.857], [8.041, -9.592, 9.857], [0.949, -11.177, 10.428], [0.951, -7.994, 10.435], [0.928, -1.602, 10.415], [0.944, -4.802, 10.429], [5.675, -14.399, 10.406], [5.676, -11.195, 10.395], [5.688, -7.978, 10.412], [4.745, -12.801, 11.314], [4.753, -9.587, 11.298], [-0.001, -9.586, 11.335], [4.746, -6.379, 11.321], [-0.022, -6.398, 11.334], [-0.03, -3.197, 11.33], [9.466, -9.598, 11.331], [3.78, -11.181, 12.161], [3.784, -7.977, 12.18], [-0.98, -8.013, 12.193], [3.772, -4.786, 12.194], [-0.994, -4.806, 12.171], [-0.998, -1.597, 12.198], [3.743, -14.385, 12.174], [6.114, -6.357, 12.879], [1.402, -9.591, 12.917], [1.388, -3.187, 12.826], [1.401, -6.41, 12.862], [-3.375, -6.386, 12.838], [6.125, -12.798, 12.832], [6.135, -9.605, 12.809], [2.491, -11.174, 13.71], [2.456, -7.978, 13.722], [-2.377, -7.973, 13.718], [2.368, -4.783, 13.679], [-2.357, -4.8, 13.734], [7.114, -11.207, 13.746], [7.103, -7.999, 13.693], [3.516, -12.835, 14.481], [3.645, -9.522, 14.488], [3.388, -3.203, 14.547], [3.486, -6.32, 14.537], [-1.202, -6.409, 14.382], [-1.191, -3.214, 14.407], [8.216, -9.583, 14.516], [10.065, -24.737, 15.87], [10.357, -27.463, 16.039], [6.77, -22.357, 16.182], [7.14, -25.064, 16.21], [7.488, -27.832, 16.248], [12.682, -24.219, 16.326], [3.555, -17.374, 16.313], [3.842, -20.138, 16.267], [4.177, -22.931, 16.258], [4.572, -25.689, 16.25], [9.649, -22.038, 16.134], [1.151, -20.611, 16.132], [1.433, -23.341, 16.175], [6.451, -19.65, 16.129], [11.088, -23.107, 18.158], [11.413, -25.825, 18.143], [8.059, -20.84, 18.143], [8.432, -23.565, 18.119], [8.772, -26.265, 18.108], [9.094, -29.0, 18.146], [4.694, -15.784, 18.202], [5.014, -18.541, 18.203], [5.344, -21.265, 18.171], [5.689, -24.005, 18.162], [6.032, -26.761, 18.168], [2.282, -18.972, 18.158], [2.635, -21.731, 18.162], [2.969, -24.498, 18.164], [9.926, -24.695, 20.095], [10.266, -27.436, 20.095], [6.876, -22.411, 20.095], [7.214, -25.152, 20.095], [7.554, -27.892, 20.095], [12.638, -24.238, 20.095], [3.486, -17.386, 20.095], [3.824, -20.127, 20.095], [4.164, -22.868, 20.095], [4.502, -25.608, 20.095], [9.588, -21.954, 20.095], [1.113, -20.584, 20.095], [1.452, -23.324, 20.095], [6.536, -19.67, 20.095], [11.113, -23.096, 22.041], [11.452, -25.837, 22.041], [8.062, -20.812, 22.041], [8.401, -23.553, 22.041], [8.74, -26.294, 22.041], [9.079, -29.034, 22.041], [4.672, -15.788, 22.041], [5.011, -18.528, 22.041], [5.35, -21.269, 22.041], [5.689, -24.01, 22.041], [6.028, -26.75, 22.041], [2.299, -18.985, 22.041], [2.638, -21.726, 22.041], [2.977, -24.466, 22.041]]}, "run_times": ["search of a film's placings with PET-MAD (140 atoms): 56 s on 16 vCPUs (AMD EPYC).", "r²SCAN+rVV10 relaxation of a slab, 5 runs (56 to 140 atoms): 31 to 374 s each on 16 vCPUs (AMD EPYC).", "r²SCAN+rVV10 levels of a slab (140 atoms): 96 s on 16 vCPUs (AMD EPYC)."]}